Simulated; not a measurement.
{"formula": "RaEuSi4N7", "space_group": "P6_3mc", "property": "Bader charges", "method": {"name": "r²SCAN, with Bader's analysis of the density", "program": "our DFT code", "known_error": "In our tests on over 100 crystals, our DFT code's and VASP's mean charges of an element differed by 0.01 e in the median, and by about 0.3 e at most, in perchlorates, where our DFT code's match a calculation with all the electrons."}, "notes": ["Sites are numbered by element in the order of the structure's list, and are given only where an element's atoms differ by 0.05 e or more.", "A Bader charge is not an oxidation state: in a salt it's usually smaller, and in an alloy it also counts how the atoms share the space.", "Our own script averages the atoms' charges, and gives any maximum of the density on a bond between two like atoms of a non-metal or metalloid to those atoms.", "The values leave out spin–orbit coupling.", "The remaining notes are on the crystal's structure and ground state.", "Nearly all the compounds of Ra from which the hull is built are copies of like elements' compounds, so a missing competing phase is likelier than usual.", "r²SCAN puts Eu's filled 4f levels too high, which narrows the gap of a compound of divalent Eu or closes it, and its volume can be 5% too small. It also binds trivalent Eu too weakly, by about 0.6 eV for each Eu atom beyond its usual error, in our test against measurement.", "Beside the open 4f shell of trivalent Ce, Eu or Yb, the gap in r²SCAN usually opens at the 4f levels, and was 4 to 8 times too narrow in our tests on five oxides.", "r²SCAN can choose the wrong magnetic order, or give one to a crystal that really has none."], "caution": "The crystal's structure or ground state is in some doubt; see the notes after the results.", "structure": {"cell": {"a": 6.126, "c": 9.999}, "sites": [["Ra", "2b", "1/3", "2/3", 0], ["Eu", "2b", "1/3", "2/3", 0.3736], ["Si", "2a", 0, 0, 0.454], ["Si", "6c", 0.1747, 0.8253, 0.6838], ["N", "2a", 0, 0, 0.2637], ["N", "6c", 0.1505, 0.8495, 0.5144], ["N", "6c", 0.4856, 0.5144, 0.7343]], "relaxed_in": "r²SCAN", "starting_structure": "a guess, made by putting other elements into another crystal's structure, with its cell estimated from like compounds, by learned potentials and a fit to DFT's volumes"}, "values": {"mean_charges_e": {"Ra": 1.51, "Eu": 1.98, "Si": 3.12, "N": -2.28}, "charges_of_unlike_sites_e": {"Si1": 3.16, "Si2": 3.1, "N1": -2.32, "N2": -2.27, "N3": -2.27}, "mean_basin_volumes_Å3": {"Ra": 24.4, "Eu": 14.7, "Si": 3.6, "N": 15.6}}, "ground_state": {"method": "r²SCAN", "program": "our DFT code", "energy_above_hull_meV_per_atom": 57, "magnetic_order": "ferromagnetic"}, "notes_on_the_results": {"notes": ["The remaining notes are on the crystal's structure and ground state.", "Its Eu has a moment of about 6 μB, which marks it as trivalent, or nearly so. The real trivalent ion has no moment in its ground state, since its orbital moment, which is left out here, cancels its spin. r²SCAN also puts its one empty majority-spin 4f level at or just above the Fermi level, which closes any real gap or makes it far too narrow.", "A distortion to a lower symmetry strains the crystal by up to 0.4% and shifts atoms by up to 0.02 Å, which is averaged out in the structure that is given."]}, "run_times": {"this_property": ["Our DFT code, r²SCAN single point with Bader charges (26 atoms, 120 k-points, spin-polarised): 2.4 min on 16 vCPUs (Intel Xeon)."]}}